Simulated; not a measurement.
{"formula": "La8Al2Ge", "space_group": "C2/m", "property": "relaxed structure and formation energy", "method": {"name": "r²SCAN", "program": "dft", "known_error": "On alloys and other crystals with few anions or none in our tests, it missed measured formation enthalpies by 0.05 eV per atom and volumes by 1.5% on average. Its competing phases and elements may have used any of our builds. Put on one zero, their energies agreed within 0.13 meV per atom in nine of ten, but about one magnetic run in fifty ended in another state."}, "notes": ["The hull is built from a list of measured and predicted phases of these elements, in the same method. Most of those were relaxed by a learned potential and then loosely by DFT, which in a few left the potential's cell as it was.", "The states at the Fermi level are averaged over about 0.1 eV.", "A label such as La1 counts that element's sites, in the structure's order.", "The formation energy is relative to double hcp La, fcc Al and diamond Ge.", "Our list of phases has no other structure of this formula, so none was compared."], "structure": {"cell": {"a": 19.15, "b": 5.382, "c": 6.987, "beta": 107.4}, "sites": [["La", "4i", 0.0896, 0, 0.4567], ["La", "4i", 0.1555, 0, 0.9682], ["La", "4i", 0.2837, 0, 0.7143], ["La", "4i", 0.5006, 0, 0.2343], ["Al", "4i", 0.3288, 0, 0.2826], ["Ge", "2a", 0, 0, 0]], "relaxed_in": "r²SCAN", "before_relaxation": {"source": "a calculated one from the Alexandria database", "space_group": "C2/m", "cell": {"a": 18.991, "b": 5.27, "c": 7.261, "beta": 108.86}, "sites": [["La", "4i", 0.0921, 0, 0.4564], ["La", "4i", 0.1573, 0, 0.9595], ["La", "4i", 0.2908, 0, 0.7004], ["La", "4i", 0.495, 0, 0.2333], ["Al", "4i", 0.3262, 0, 0.2869], ["Ge", "2a", 0, 0, 0]]}}, "values": {"formation_energy_eV_per_atom": -0.338, "energy_above_hull_meV_per_atom": 60, "cohesive_energy_eV_per_atom": 4.2, "band_gap_eV": 0.0, "states_at_fermi_level_per_eV_per_atom": 0.84, "unenhanced_sommerfeld_coefficient_mJ_per_K2_per_mol_of_atoms": 1.99, "density_g_per_cm3": 5.98, "volume_Å3_per_atom": 31.24, "magnetic_order": "none", "dimensions_of_bonding": 3, "is_polar": false, "nearest_neighbours_Å": {"La–Ge": 3.05, "La–Al": 3.27}, "neighbours": {"La1": "1 Ge at 3.14 Å, 10 La at 3.31 to 4.14 Å and 2 Al at 3.36 Å", "La2": "1 Ge at 3.05 Å, 3 Al (2 at 3.27 and 1 at 3.39 Å) and 7 La (4 at 3.42 to 3.46 and 3 at 3.96 to 3.98 Å)", "La3": "4 Al (1 at 3.38, 2 at 3.45 and 1 at 3.80 Å) and 9 La at 3.43 to 4.04 Å", "La4": "2 Ge at 3.15 Å, 9 La (3 at 3.27 to 3.31 and 6 at 3.72 to 4.14 Å) and 2 Al at 3.40 and 3.93 Å", "Al": "11 La at 3.27 to 3.93 Å", "Ge": "8 La (2 at 3.05, 2 at 3.14 and 4 at 3.15 Å)"}, "lowest_mixture_of_other_formulas": [{"formula": "La3Al", "space_group": "P6_3/mmc", "share_of_atoms": 0.727, "formation_energy_eV_per_atom": -0.259, "structure_is_from": "the Materials Project"}, {"formula": "La7Ge3", "space_group": "P6_3mc", "share_of_atoms": 0.202, "formation_energy_eV_per_atom": -0.696, "structure_is_from": "Alexandria"}, {"formula": "La4Ge3", "space_group": "I-43d", "share_of_atoms": 0.071, "formation_energy_eV_per_atom": -0.974, "structure_is_by_analogy": true}], "energy_above_that_mixture_meV_per_atom": 60}, "notes_on_the_results": {"notes": ["DFT reaches this structure both by itself and after a learned potential has taken the relaxation's first steps. No distortion of lower symmetry was looked for, except any that an order of spins or orbitals brings, so the crystal may be unstable against one.", "No lower state came from starting with parallel or opposed spins."]}, "run_times": {"relaxation_and_ground_state": ["The learned potential PET-MAD, first guess at the structure, which DFT may not use (11 atoms): 12 s on 4 vCPUs (Intel Xeon).", "r²SCAN single point, 3 runs (11 atoms): from 16 s (120 k-points, light settings) to 80 s (36 k-points, spin-polarised) on 4 vCPUs, summing to 2.4 min.", "r²SCAN single point, 18 runs (11 atoms): from 12 s to 26 s (both of those: 120 k-points, spin-polarised, light settings) on 16 vCPUs, summing to 5.5 min.", "r²SCAN relaxation, 3 runs (11 atoms, 7 steps): from 20 s (144 k-points) to 37 s (48 k-points, spin-polarised) on 16 vCPUs (AMD EPYC), summing to 92 s.", "r²SCAN single point with band energies (11 atoms, 144 k-points, bands at 204 k-points): 27 s on 16 vCPUs (AMD EPYC).", "Together these used 2.2 vCPU-hours."]}}